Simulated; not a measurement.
{"material": "amorphous SiO₂/largely crystalline HfO₂ with an oxide layer of 75% Ba and 25% Pb", "family": "dipole layers between amorphous silica and largely crystalline hafnia", "design": {"dopant": "Pb", "codopant": "Ba", "share": 75}, "added_cations_1e14_per_cm2": {"Ba": 5.44, "Pb": 1.81}, "method": "Learned potentials made this structure. NEP89 quenched the two films, and PET-MAD relaxed them, and then, with every mass set to 25 u, melted the middle of the stack at 5000 K, held it at 3200 K for 4.5 ps, cooled it to 1400 K in 9 ps and then to 100 K, and relaxed it. r²SCAN at 500 eV (PAW, Γ point, dipole correction) then relaxed it for up to 12 steps, towards 0.12 eV/Å. Atoms tagged 0 stayed where the potentials put them, and those tagged 2 moved as one body. The undoped stacks' and crystalline oxides' values were calculated beforehand in the DFT code, with the same PAW files. A threshold shift is the vacuum step of a blank, which is the same stack with a layer of HfO₂, less this stack's.", "check_against_measurements": "This method missed its check: for six elements, differences between mean shifts were 0.32 V off, where 0.25 was allowed and predicting no change gives 0.44. That supports a large change's direction, and not its size. The other quantities are unchecked. No measured shift was compared for Ba. No measured shift was compared for Pb.", "limits": "There is no silicon channel, gate metal or fixed charge, and the layer was put at the interface by hand. The potentials have no explicit long-range electrostatics. PET-MAD's energies favour large dipoles more than r²SCAN's do, so it probably exaggerates differences between layers. The slab's free faces can set its gap. The melt's height is fixed by an assumed volume for each oxide, which the added thickness mostly repeats.", "note": "This is one small glass. Its step scatters from glass to glass by 0.6 to 1.2 V, depending on the layer, so only the mean of many is a prediction. A state's shares are as the DFT code divides it among the atoms, and another division would give other shares.", "zero_of_the_shifts": "The blank only adds HfO₂ to HfO₂, which should shift nothing, yet its vacuum step lies 0.26 ± 0.05 V from that of the stack with no layer, for an unknown cause. So the zero of these shifts is unsure by about that much, and those from the blank were mostly more negative than the measured ones.", "threshold_shift_of_all_cells_V": {"mean": -1.368, "standard_error": 0.085, "cells": 128, "mean_from_the_stack_with_no_layer": -1.103}, "r2SCAN": {"vacuum_step_hafnia_less_silica_eV": -1.297, "slab_gap_eV": 3.838, "highest_filled_state_shares": {"O": 0.93, "Si": 0.0, "Hf": 0.04, "Ba": 0.03, "Pb": 0.0}, "lowest_empty_state_shares": {"O": 0.4, "Si": 0.0, "Hf": 0.6, "Ba": 0.0, "Pb": 0.0}, "threshold_shift_V": -0.599, "largest_force_left_eV_per_angstrom": 0.145, "dopants": {"Ba": {"effective_coordination_number": 5.38, "oxygen_bond_angstrom": 2.715, "share_of_its_oxygens_on_Si": 0.57, "share_of_its_oxygens_on_Hf": 0.68}, "Pb": {"effective_coordination_number": 3.37, "oxygen_bond_angstrom": 2.365, "share_of_its_oxygens_on_Si": 0.86, "share_of_its_oxygens_on_Hf": 0.14}}, "Si_O_Si_bridges": 40, "oxygens_on_one_Si": 16, "O_O_bonds": 0}, "structure_from_the_learned_potentials": {"cell_angstrom": [10.5, 10.5, 30.0], "elements": "O O O O Si Si O Si Si Si Si O O Si O O O O Si O O O Si O O O Si Si O Si Si Si Si O O O O Si O O O Si O Si O O O O Si O O O O O O Si Si O Si O O O O O Si O O O O Si O O Hf O O O O O O O O O O O O O O Hf O Hf O Hf O O Hf O O O O O Hf Hf O Hf O O O O O Hf O Hf Hf Hf O Hf O Hf O Hf O O O O O O Hf Hf Hf O Hf O O O Hf Hf Hf O O O O Hf Hf O O O Ba O O O Ba O Ba Ba Pb Ba Pb O O Ba", "tags": "1110011010111111010010010010010001010111011110111000001101001110101001011121111211222112221122121211212122222221122212121212111222121121211211121111111111111111", "positions_angstrom": [[1.33, 3.466, 10.936], [3.383, 5.559, 11.807], [5.822, 2.178, 16.087], [1.158, 9.436, 7.423], [10.282, 9.322, 8.229], [10.249, 6.917, 13.338], [7.198, 8.755, 10.771], [3.871, 9.848, 6.737], [7.054, 2.219, 17.211], [7.702, 5.45, 6.688], [3.949, 0.161, 9.586], [5.223, 7.12, 11.192], [10.248, 4.644, 9.097], [7.583, 9.114, 14.915], [1.031, 6.12, 10.722], [7.572, 8.691, 13.32], [6.388, 6.367, 6.489], [0.98, 10.015, 12.259], [8.786, 3.986, 9.082], [4.925, 8.612, 6.567], [0.158, 0.424, 16.721], [4.45, 1.598, 9.058], [5.206, 7.167, 7.25], [8.75, 10.2, 15.171], [5.641, 7.363, 8.815], [8.546, 9.056, 5.649], [4.854, 5.504, 11.031], [4.771, 2.083, 7.545], [7.656, 3.997, 5.954], [1.114, 4.669, 9.938], [1.164, 9.407, 5.811], [3.706, 4.853, 8.145], [9.131, 0.048, 6.052], [4.696, 4.944, 9.491], [3.899, 6.18, 7.21], [8.262, 3.721, 10.552], [9.299, 10.493, 7.682], [2.147, 6.635, 11.743], [2.601, 8.146, 11.356], [9.358, 5.583, 13.069], [9.624, 7.906, 7.768], [10.189, 9.429, 11.444], [3.83, 4.122, 15.901], [9.559, 1.053, 15.654], [5.037, 9.672, 10.228], [0.422, 7.996, 5.403], [2.819, 0.31, 10.714], [6.025, 4.797, 11.849], [5.76, 8.244, 10.177], [3.931, 3.467, 7.313], [6.352, 2.299, 7.413], [4.395, 0.877, 6.502], [0.125, 0.099, 5.345], [2.744, 9.601, 5.552], [10.23, 1.903, 14.48], [2.527, 9.695, 11.857], [9.46, 7.758, 6.133], [1.422, 6.611, 13.21], [7.792, 2.586, 6.759], [8.871, 6.288, 5.913], [9.946, 7.943, 12.049], [3.515, 9.88, 13.096], [6.168, 9.917, 15.136], [8.246, 1.367, 5.77], [7.424, 9.761, 12.084], [8.867, 2.793, 7.971], [8.454, 2.058, 16.378], [2.251, 5.004, 8.844], [7.91, 5.144, 8.294], [5.129, 3.426, 15.219], [3.472, 9.816, 8.325], [10.462, 9.387, 9.84], [4.757, 0.491, 14.239], [10.124, 7.577, 14.768], [1.449, 9.474, 24.652], [3.948, 7.39, 19.034], [0.269, 9.07, 20.459], [1.562, 0.596, 19.46], [3.332, 4.326, 18.661], [6.691, 5.976, 24.654], [4.043, 0.783, 18.473], [9.077, 4.418, 19.081], [1.763, 7.724, 22.835], [9.506, 9.479, 24.602], [9.503, 5.984, 24.609], [3.005, 9.288, 20.992], [3.478, 0.269, 15.633], [5.544, 0.727, 24.223], [4.294, 4.234, 22.642], [8.136, 5.98, 23.133], [9.32, 0.661, 19.426], [5.216, 7.437, 20.543], [4.293, 0.727, 22.637], [7.019, 4.229, 22.839], [8.94, 7.82, 20.33], [7.018, 0.728, 22.838], [1.527, 5.898, 16.698], [4.249, 5.986, 24.6], [5.68, 5.44, 20.4], [8.366, 5.84, 21.05], [5.548, 4.228, 24.226], [7.248, 0.718, 20.208], [7.018, 7.728, 22.841], [7.179, 4.088, 19.917], [1.767, 0.727, 22.835], [9.546, 0.728, 22.648], [9.505, 2.478, 24.604], [6.692, 9.478, 24.655], [1.764, 4.23, 22.829], [2.881, 9.476, 23.119], [4.25, 9.479, 24.592], [3.779, 0.606, 20.322], [3.32, 5.703, 17.172], [0.301, 0.726, 24.23], [9.545, 4.23, 22.65], [5.543, 7.727, 24.227], [1.654, 8.496, 18.193], [0.302, 4.227, 24.23], [9.282, 8.269, 18.398], [0.299, 7.725, 24.233], [3.035, 6.028, 21.027], [1.448, 5.973, 24.653], [8.149, 9.566, 21.078], [1.448, 2.48, 24.646], [5.632, 2.753, 20.255], [3.085, 2.425, 21.042], [0.177, 1.04, 20.788], [2.884, 5.978, 23.121], [8.134, 9.478, 23.131], [4.251, 2.479, 24.591], [10.157, 4.688, 20.643], [6.692, 2.478, 24.65], [4.228, 7.108, 16.058], [4.6, 2.52, 13.93], [8.136, 2.478, 23.129], [1.972, 7.766, 20.044], [2.883, 2.479, 23.117], [8.094, 2.5, 20.995], [0.511, 2.918, 20.638], [9.546, 7.725, 22.649], [5.576, 10.07, 20.367], [4.051, 4.129, 20.468], [0.113, 9.766, 18.432], [4.293, 7.726, 22.639], [7.397, 7.763, 15.776], [6.941, 0.959, 18.233], [9.32, 6.093, 16.793], [0.362, 6.484, 20.172], [6.293, 4.472, 14.858], [6.913, 3.64, 17.966], [1.943, 8.547, 15.414], [8.913, 10.384, 11.769], [1.674, 3.171, 13.254], [2.392, 2.061, 17.3], [5.725, 6.653, 14.431], [7.63, 2.862, 12.883], [8.082, 5.991, 11.205], [6.415, 0.428, 12.52], [6.925, 7.701, 19.694], [5.317, 9.275, 17.534]]}, "structure_after_r2SCAN": {"cell_angstrom": [10.5, 10.5, 30.0], "elements": "O O O O Si Si O Si Si Si Si O O Si O O O O Si O O O Si O O O Si Si O Si Si Si Si O O O O Si O O O Si O Si O O O O Si O O O O O O Si Si O Si O O O O O Si O O O O Si O O Hf O O O O O O O O O O O O O O Hf O Hf O Hf O O Hf O O O O O Hf Hf O Hf O O O O O Hf O Hf Hf Hf O Hf O Hf O Hf O O O O O O Hf Hf Hf O Hf O O O Hf Hf Hf O O O O Hf Hf O O O Ba O O O Ba O Ba Ba Pb Ba Pb O O Ba", "tags": "1110011010111111010010010010010001010111011110111000001101001110101001011121111211222112221122121211212122222221122212121212111222121121211211121111111111111111", "positions_angstrom": [[1.341, 3.308, 10.828], [3.374, 5.527, 11.78], [5.662, 1.823, 15.934], [1.158, 9.436, 7.423], [10.282, 9.322, 8.229], [10.249, 6.898, 13.38], [7.197, 8.75, 10.736], [3.871, 9.848, 6.737], [6.808, 1.903, 17.157], [7.702, 5.45, 6.688], [3.949, 0.157, 9.583], [5.219, 7.103, 11.191], [10.26, 4.604, 9.059], [7.354, 8.85, 14.877], [0.965, 5.958, 10.799], [7.47, 8.516, 13.27], [6.388, 6.367, 6.489], [0.99, 9.978, 12.226], [8.786, 3.986, 9.082], [4.925, 8.612, 6.567], [-0.126, 0.153, 16.733], [4.45, 1.598, 9.058], [5.206, 7.167, 7.25], [8.417, 10.008, 15.215], [5.641, 7.363, 8.815], [8.546, 9.056, 5.649], [4.842, 5.49, 11.022], [4.771, 2.083, 7.545], [7.656, 3.997, 5.954], [1.115, 4.576, 9.918], [1.164, 9.407, 5.811], [3.706, 4.853, 8.145], [9.131, 0.048, 6.052], [4.707, 4.935, 9.476], [3.899, 6.18, 7.21], [8.278, 3.71, 10.558], [9.299, 10.493, 7.682], [2.105, 6.547, 11.744], [2.51, 8.047, 11.22], [9.332, 5.585, 13.14], [9.624, 7.906, 7.768], [10.166, 9.378, 11.451], [3.732, 3.812, 15.961], [9.311, 0.809, 15.654], [5.018, 9.658, 10.24], [0.422, 7.996, 5.403], [2.786, 0.267, 10.691], [6.0, 4.763, 11.842], [5.752, 8.229, 10.178], [3.931, 3.467, 7.313], [6.352, 2.299, 7.413], [4.395, 0.877, 6.502], [0.125, 0.099, 5.345], [2.744, 9.601, 5.552], [10.011, 1.619, 14.471], [2.524, 9.565, 11.776], [9.46, 7.758, 6.133], [1.426, 6.665, 13.225], [7.792, 2.586, 6.759], [8.871, 6.288, 5.913], [9.938, 7.904, 12.07], [3.555, 9.722, 12.967], [5.867, 9.509, 15.126], [8.246, 1.367, 5.77], [7.399, 9.669, 12.109], [8.867, 2.793, 7.971], [8.256, 1.844, 16.407], [2.251, 5.004, 8.844], [7.91, 5.144, 8.294], [4.983, 3.18, 15.166], [3.472, 9.816, 8.325], [10.432, 9.374, 9.847], [4.672, 0.346, 14.234], [10.123, 7.559, 14.814], [1.099, 9.09, 24.627], [3.561, 6.956, 18.923], [-0.063, 8.686, 20.435], [1.234, 0.216, 19.399], [2.964, 3.932, 18.655], [6.341, 5.592, 24.629], [3.697, 0.186, 18.329], [8.716, 4.029, 19.021], [1.413, 7.34, 22.81], [9.156, 9.095, 24.577], [9.153, 5.599, 24.584], [2.723, 8.86, 20.919], [3.128, 0.287, 15.352], [5.194, 0.342, 24.198], [3.944, 3.85, 22.617], [7.786, 5.596, 23.108], [9.035, 0.321, 19.514], [4.71, 6.956, 20.542], [3.943, 0.342, 22.612], [6.669, 3.844, 22.814], [8.512, 7.45, 20.301], [6.668, 0.344, 22.813], [1.425, 5.67, 16.686], [3.899, 5.602, 24.575], [5.292, 5.028, 20.362], [7.987, 5.443, 21.006], [5.198, 3.844, 24.201], [6.981, 0.397, 20.19], [6.668, 7.344, 22.816], [6.804, 3.734, 19.847], [1.417, 0.342, 22.81], [9.196, 0.344, 22.623], [9.155, 2.094, 24.578], [6.342, 9.094, 24.63], [1.414, 3.846, 22.804], [2.531, 9.092, 23.094], [3.9, 9.095, 24.567], [3.484, 0.186, 20.198], [3.182, 5.401, 17.224], [-0.049, 0.342, 24.204], [9.195, 3.846, 22.624], [5.193, 7.343, 24.202], [1.192, 8.134, 18.14], [-0.048, 3.843, 24.205], [8.819, 8.006, 18.407], [-0.051, 7.341, 24.208], [2.731, 5.683, 20.996], [1.098, 5.589, 24.628], [7.8, 9.183, 21.054], [1.098, 2.096, 24.621], [5.252, 2.376, 20.16], [2.724, 1.984, 20.996], [-0.029, 0.654, 20.823], [2.534, 5.594, 23.096], [7.784, 9.094, 23.106], [3.901, 2.095, 24.566], [9.767, 4.301, 20.589], [6.342, 2.094, 24.625], [4.164, 6.786, 16.138], [4.504, 2.367, 13.811], [7.786, 2.094, 23.104], [1.547, 7.404, 19.964], [2.533, 2.095, 23.092], [7.699, 2.193, 20.968], [0.146, 2.546, 20.681], [9.196, 7.341, 22.624], [5.302, 9.813, 20.317], [3.68, 3.692, 20.442], [-0.275, 9.468, 18.407], [3.943, 7.342, 22.614], [7.288, 7.46, 15.688], [6.702, 0.65, 18.189], [9.295, 5.906, 16.708], [-0.014, 6.087, 20.083], [6.171, 4.222, 14.871], [6.505, 3.3, 17.903], [1.966, 8.348, 15.524], [8.894, 10.314, 11.837], [1.579, 2.235, 12.961], [2.136, 1.752, 17.224], [5.546, 6.38, 14.415], [7.478, 2.768, 12.852], [8.083, 5.963, 11.266], [6.394, 0.322, 12.592], [6.466, 7.304, 19.748], [5.386, 8.765, 17.64]]}, "run_times": ["melt and quench of 2 cells with the learned potential PET-MAD, 64 runs (160 atoms): 2,989 to 5,808 s each on 4 vCPUs (AMD EPYC, Intel Xeon).", "r²SCAN relaxation, 128 runs (160 atoms): 133 to 1,210 s each on 16 vCPUs (AMD EPYC, Intel Xeon).", "HSE06 single point, 4 runs (160 atoms): 426 to 1,100 s each on 16 vCPUs (AMD EPYC, Intel Xeon)."]}